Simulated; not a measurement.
{"formula": "WIr2", "space_group": "Cmcm", "property": "Bader charges", "method": {"name": "r²SCAN, with Bader's analysis of the density", "program": "our DFT code", "known_error": "In our tests on over 100 crystals, our DFT code's and VASP's mean charges of an element differed by 0.01 e in the median, and by about 0.3 e at most, in perchlorates, where our DFT code's match a calculation with all the electrons."}, "notes": ["Sites are numbered by element in the order of the structure's list, and are given only where an element's atoms differ by 0.05 e or more.", "A Bader charge is not an oxidation state: in a salt it's usually smaller, and in an alloy it also counts how the atoms share the space.", "Our own script averages the atoms' charges, and gives any maximum of the density on a bond between two like atoms of a non-metal or metalloid to those atoms.", "Electrons between the atoms, as in an electride, count as an atom's unless the density has a maximum there.", "The values leave out spin–orbit coupling."], "caution": "The crystal's structure or ground state is in some doubt; see the notes after the results.", "structure": {"cell": {"a": 3.883, "b": 11.64, "c": 3.895}, "sites": [["W", "4c", 0, 0.0885, 0.25], ["Ir", "4c", 0, 0.4203, 0.25], ["Ir", "4c", 0, 0.7485, 0.25]], "relaxed_in": "r²SCAN", "starting_structure": "a calculated one from the Alexandria database"}, "values": {"mean_charges_e": {"W": 1.13, "Ir": -0.56}, "charges_of_unlike_sites_e": {"Ir1": -0.63, "Ir2": -0.5}, "mean_basin_volumes_Å3": {"W": 12.6, "Ir": 15.7}}, "ground_state": {"method": "r²SCAN", "program": "our DFT code", "energy_above_hull_meV_per_atom": 100, "magnetic_order": "none"}, "notes_on_the_results": {"notes": ["The remaining notes are on the crystal's structure and ground state.", "The crystal lies 100 meV per atom above another structure of this formula, one from Alexandria in space group Pnma."]}, "run_times": {"this_property": ["Our DFT code, r²SCAN single point with Bader charges (6 atoms, 972 k-points): 27 s on 4 vCPUs (Intel Xeon)."]}}